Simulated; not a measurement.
{"formula": "Rh3Zn2Ga", "space_group": "Cmmm", "property": "relaxed structure and formation energy", "method": {"name": "r²SCAN", "program": "dft", "known_error": "On alloys and other crystals with few anions or none in our tests, it missed measured formation enthalpies by 0.05 eV per atom and volumes by 1.5% on average. Its competing phases and elements may have used any of our builds. Put on one zero, their energies agreed within 0.13 meV per atom in nine of ten, but about one magnetic run in fifty ended in another state."}, "notes": ["A learned potential took the relaxation's first steps, and DFT finished it. No distortion of lower symmetry was looked for, except any that an order of spins or orbitals brings, so the crystal may be unstable against one.", "The hull is built from a list of measured and predicted phases of these elements, in the same method. Most of those were relaxed by a learned potential and then loosely by DFT, which in a few left the potential's cell as it was.", "In our tests the cohesive energies of 22 transition metals missed by 0.4 eV per atom on average, and a compound carries its elements' errors in proportion.", "The states at the Fermi level are averaged over about 0.1 eV.", "A label such as Rh1 counts that element's sites, in the structure's order.", "The formation energy is relative to fcc Rh, hcp Zn and α-Ga."], "caution": "Some of these results are doubtful; see the notes after them.", "structure": {"cell": {"a": 4.225, "b": 12.677, "c": 5.974}, "sites": [["Rh", "4k", 0, 0, 0.2512], ["Rh", "8n", 0, 0.3317, 0.2543], ["Zn", "2b", 0.5, 0, 0], ["Zn", "2c", 0.5, 0, 0.5], ["Zn", "4i", 0, 0.1666, 0], ["Ga", "4j", 0, 0.1637, 0.5]], "relaxed_in": "r²SCAN", "before_relaxation": {"source": "a calculated one from the Alexandria database", "space_group": "Cmmm", "cell": {"a": 4.265, "b": 12.815, "c": 6.067}, "sites": [["Rh", "4k", 0, 0, 0.2512], ["Rh", "8n", 0, 0.3317, 0.2548], ["Zn", "2b", 0.5, 0, 0], ["Zn", "2c", 0.5, 0, 0.5], ["Zn", "4i", 0, 0.1667, 0], ["Ga", "4j", 0, 0.1637, 0.5]]}}, "values": {"formation_energy_eV_per_atom": -0.602, "energy_above_hull_meV_per_atom": 1, "cohesive_energy_eV_per_atom": 4.29, "band_gap_eV": 0.0, "states_at_fermi_level_per_eV_per_atom": 0.32, "unenhanced_sommerfeld_coefficient_mJ_per_K2_per_mol_of_atoms": 0.76, "density_g_per_cm3": 10.57, "volume_Å3_per_atom": 13.33, "magnetic_order": "none", "dimensions_of_bonding": 3, "is_polar": false, "nearest_neighbours_Å": {"Rh–Ga": 2.55, "Rh–Zn": 2.58}, "neighbours": {"Rh1": "2 Ga at 2.55 Å, 6 Zn (2 at 2.58 and 4 at 2.59 Å) and 6 Rh (1 at 2.97 and 5 at 3.00 Å)", "Rh2": "3 Ga (2 at 2.57 and 1 at 2.59 Å), 5 Zn (2 at 2.59, 2 at 2.60 and 1 at 2.62 Å) and 6 Rh at 2.94 to 3.04 Å", "Zn1": "8 Rh (4 at 2.59 and 4 at 2.62 Å) and 6 Zn at 2.99 Å", "Zn2": "8 Rh (4 at 2.58 and 4 at 2.59 Å), 4 Ga at 2.96 Å and 2 Zn at 2.99 Å", "Zn3": "8 Rh (4 at 2.59 and 4 at 2.60 Å), 4 Zn at 2.99 Å and 2 Ga at 2.99 Å", "Ga": "8 Rh (2 at 2.55, 4 at 2.57 and 2 at 2.59 Å) and 4 Zn (2 at 2.96 and 2 at 2.99 Å)"}, "shortest_distances_of_other_pairs_Å": {"Ga–Ga": 3.04}, "lowest_mixture_of_other_formulas": [{"formula": "Rh4Zn3Ga", "space_group": "P4/mmm", "share_of_atoms": 0.667, "formation_energy_eV_per_atom": -0.566, "structure_is_from": "OQMD"}, {"formula": "Rh2ZnGa", "space_group": "Fm-3m", "share_of_atoms": 0.333, "formation_energy_eV_per_atom": -0.676, "structure_is_from": "the Materials Project"}], "energy_above_that_mixture_meV_per_atom": 1}, "notes_on_the_results": {"notes": ["Another structure of this formula, one built by analogy with a form of Sc₂Rh₃Ga, in space group P-3m1, lies 2 meV per atom below the crystal, which counts as a tie, and has nearly the same volume.", "The relaxed crystal is itself among the listed phases, one from Alexandria.", "No lower state came from starting with parallel spins."]}, "run_times": {"relaxation_and_ground_state": ["The learned potential PET-MAD, first guess at the structure, which DFT may not use (12 atoms): 11 s on 4 vCPUs (Intel Xeon).", "r²SCAN single point, 4 runs (12 atoms): from 8 s (192 k-points, light settings) to 21 s (192 k-points, spin-polarised, light settings) on 4 vCPUs, summing to 58 s.", "r²SCAN single point (12 atoms, 540 k-points): 3 s on one H100 GPU.", "r²SCAN relaxation (12 atoms, 216 k-points, 5 steps): 54 s on 4 vCPUs (Intel Xeon Platinum 8259CL).", "r²SCAN single point with band energies (12 atoms, 270 k-points, bands at 244 k-points): 36 s on 4 vCPUs (Intel Xeon 6975P-C).", "Together these used 11 vCPU-minutes and 3 s of an H100."]}}